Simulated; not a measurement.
{"formula": "TlHoS2", "space_group": "R-3m", "property": "orbital make-up of the electronic states", "method": {"name": "r²SCAN+rVV10, with Löwdin's projections of the states", "program": "our DFT code", "known_error": "In our tests on 61 crystals, our DFT code and VASP agreed within 0.05 eV on a centre and 1 point on a share nine times in ten, but another choice of orbitals often changes a share by 10 to 60% of itself, and typically moves a centre by 0.1 eV, or by 0.3 for an early metal's d and 0.7 for a metal's p."}, "notes": ["Our DFT code projects the states on free atoms' orbitals, made orthogonal by Löwdin's method, and our own script averages over energy, so counts and shares are approximate.", "A shell's centre is the mean energy of the middle 80% of its filled states, over all its element's atoms, and its marks are the means around their 10% and 90% points. Its count includes its share of the bonds, so a formally empty shell has one too.", "Energies are from the valence-band top, and states are counted down to −17 eV. A shell may have gaps between its marks, so its centre is a mean and needn't be a level. Weight in a distant band can pull a mark far out, and the centre too.", "The shares of the highest filled and the lowest empty state are means over any states that are degenerate with them. Those within 0.3 eV can differ, since a flatter band nearby can outweigh that state.", "The rest of the states lies in shells that aren't named, such as most elements' outer s, or in no orbital, as between the atoms. Most metals' empty p shells aren't projected on, so their neighbours' counts and shares take in part of that weight.", "The d shell of Ho is wide enough to take in part of the neighbours' states, so its weight in the filled states can be too high.", "These states are calculated without spin–orbit coupling, which would split Tl 6p.", "The remaining notes are on the crystal's structure and ground state.", "Ho is calculated as trivalent, with its 4f electrons held in the core, so their moment and levels are left out. Its PAW file is pslibrary's, regenerated with an added f projector that was set by agreement with VASP.", "The gap in r²SCAN+rVV10 is typically 20 to 30% too narrow, by our tests.", "With spin–orbit coupling a gap in r²SCAN+rVV10 is usually too narrow, so it needn't be nearer the real one than the gap without.", "The ground state's values with spin–orbit coupling are our DFT code's without it, plus the changes that VASP finds in r²SCAN, since our DFT code can't add it with our PAW files that hold 4f electrons in the core."], "caution": "The crystal's structure or ground state is in some doubt; see the notes after the results.", "structure": {"cell": {"a": 3.963, "c": 22.383}, "sites": [["Tl", "3a", 0, 0, 0], ["Ho", "3b", 0, 0, 0.5], ["S", "6c", 0, 0, 0.233]], "relaxed_in": "r²SCAN+rVV10", "starting_structure": "a calculated one from the Materials Project"}, "values": {"filled_shells": {"Tl 6s": {"electrons_per_atom": 1.9, "centre_eV": -4.63, "lower_mark_eV": -6.3, "upper_mark_eV": -1.4}, "Tl 6p": {"electrons_per_atom": 0.9, "centre_eV": null, "lower_mark_eV": null, "upper_mark_eV": -2.3}, "Ho 5d": {"electrons_per_atom": 1.8, "centre_eV": null, "lower_mark_eV": null, "upper_mark_eV": -1.8}, "S 3p": {"electrons_per_atom": 4.7, "centre_eV": -2.65, "lower_mark_eV": -4.4, "upper_mark_eV": -1.4}}, "shares_within_0.3_eV_of_the_valence_band_top_percent": {"S 3p": 77, "Tl 6s": 20, "Ho 5d": 1, "Tl 6p": 1, "the rest": 2}, "shares_within_0.3_eV_of_the_conduction_band_bottom_percent": {"Tl 6p": 59, "S 3p": 13, "Ho 5d": 12, "Tl 6s": 1, "the rest": 14}, "shares_of_the_highest_filled_state_percent": {"S 3p": 78, "Tl 6s": 20, "the rest": 2}, "shares_of_the_lowest_empty_state_percent": {"Tl 6p": 68, "S 3p": 19, "the rest": 14}}, "ground_state": {"method": "r²SCAN+rVV10", "program": "our DFT code", "energy_above_hull_meV_per_atom": 0, "magnetic_order_without_4f_moments": "none"}, "notes_on_the_results": {"notes": ["Part of Tl 6p lies far down, among the s bands, which pull its lower mark down to −12.6 eV, and can pull its centre too, which comes out at −5.18 eV, so neither is given as a value.", "Part of Ho 5d lies far down, among the s bands, which pull its lower mark down to −12.5 eV, and can pull its centre too, which comes out at −4.10 eV, so neither is given as a value.", "The remaining notes are on the crystal's structure and ground state.", "The ground state's band edges weren't searched for again with spin–orbit coupling, so its gap with that may be too wide."]}, "run_times": {"this_property": ["Our DFT code, r²SCAN+rVV10 single point with density of states (4 atoms, 8×8×8 k-mesh, 16×16×16 k-mesh for the density of states): 9 s on 16 vCPUs (AMD EPYC)."]}}